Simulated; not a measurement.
{"film": "RuAl", "face": "RuAl(100)", "precursor": "Ru(acac)2(CO)2", "co_reactants": ["Al(C2H5)3"], "abbreviations": {"Hacac": "acetylacetone (enol), C5H8O2", "acac": "acetylacetonate, C5H7O2"}, "about": "A calculated cycle of thermal atomic layer deposition (ALD), in growth on one face of the film itself, so it says nothing of nucleation on another material. Its values are calculated, and use a measurement only where they say so. The precursor and the process may never have been tried, and volatility wasn't calculated. * marks an adsorbed species, (g) a gas and (s) a solid. Formulas show which atoms are joined, and no multiple bonds.", "caveat": "In rev-vdW-DF2's tests of this slab with Cl, CO and an adatom, a finer k-mesh than the energies' moved an energy of adsorption by up to 0.02 eV (0.9%), a wider cell (where the site was the same) by 0.02 eV (0.9%), and more held layers by 0.02 eV (1.2%), where the percentages are of those energies' mean size.", "series": ["Thermal ALD on RuAl(100) with Al(C2H5)3, in which the metal's precursor changes", "Thermal ALD on RuAl(100) from Ru(acac)2(CO)2, in which the co-reactant changes", "Thermal ALD from Ru(acac)2(CO)2 and Al(C2H5)3, in which the film or its face changes"], "conditions": "Ru(acac)2(CO)2 at 10 Pa for 2 s, then Al(C2H5)3 at 100 Pa for 10 s, each followed by 5 s in vacuum. Single Al(C2H5)3 units are in equilibrium with larger molecules, which are taken to land as such units with no barrier.", "method": {"slab": "The slab was cut from the crystal at rev-vdW-DF2's lattice (a = 2.993 Å), and is 8.8 Å thick, with its lowest 57% of atoms held and Al outermost. In rev-vdW-DF2 it had the lowest surface energy of 8 endings of 5 low-index faces that aren't polar, each in its smallest cell, at chemical potentials midway between those of the film's equilibria with its two neighbouring solids.", "dft": "Plane-wave PAW DFT in our DFT code. Each adsorbed fragment and each step was calculated alone on a slab about 11 to 14 Å wide. Learned potentials proposed poses and paths, and rev-vdW-DF2 gave the structures and the adsorbates' harmonic vibrations. r²SCAN+rVV10, optB88-vdW and RPBE are single points on those. optB88-vdW is close kin to rev-vdW-DF2, so their agreement shows little. RPBE has no dispersion, and can leave a molecule unbound on those structures, which acts as a false barrier to its landing, so its kinetics means little for bulky precursors.", "network": "The steps were listed by rule: the loss of each ligand, the scissions of small fragments, chosen transfers of H and of ligands, and the ways to volatile products. A step outside that list may be faster. A metal complex or silane that any of our cycles doses is taken only in the pose in which it lands, even where a step makes it on the face. Some have a form that is lower by 0.2 to about 2 eV, so such a step can be far too slow. A larger ligand breaks down only by the one or two routes that a rough search with the learned potential PET-MAD found easiest, and takes H in one order. That choice matters: for one Ru precursor, adding other cycles' carbon fragments cut the growth 7 to 600 times, and the precursor's own deposition thousands of times. The co-reactant by itself runs on all this cycle's steps, which depend on the precursor's ligands, so its own deposit, and whether growth counts as self-limited, can differ greatly between cycles on one face.", "rates": "Harmonic transition-state theory, on the adsorbates' own modes less a saddle's lowest, with those under 50 cm⁻¹ raised to that, and ideal gases with their full entropy. There's no tunnelling, and equivalent paths count once. Diffusion and a molecule's landing in its adsorbed state are assumed to have no barrier. An atom joins or leaves a solid, with no barrier, as a bare adatom. On a flat face a lone one usually lies well above the solid, so the last ligand may leave more easily at a real step or island. A metal atom can also do so with one of the face's O, as at a kink, and in a further run with one halogen. Either can give etching, which may or may not be real. Where DFT's layers of a compound film's own elements, or of Al or Zn, gather into islands, atoms also pass straight between those and the solids, which can speed etching as well as growth, though a step's values are a lone adatom's. Other atoms first have to leave theirs.", "simulation": "Our own mean-field rate equations, with 15 sites a nm² and nothing fitted to measurements, ran from the clean face for up to 100 cycles. Residues can go on building up for thousands, so even a growth that isn't marked as still changing may later fall, or stop. By-products never return, one with a metal, Si or B but no C or H leaves no faster than its vapour pressure in that functional allows (where it isn't also a reactant, and the calculated solids and 100 Pa of O2 can make it up; RPBE's is often many powers of ten above the others', and can give false etching), and the face keeps its structure. In a cycle, residues stay on top and block the face, and a solid that their chemical potentials favour is only noted. The precursor was also run by itself, on the steps that all its cycles on this face share, and once more with its metal's carbides, nitrides, oxides and phosphides free to grow and one atomic layer of the film within reach. Any carbon of its own can also become graphite, with no barrier, in a third such run, and in no other. In those three its own O, and its N except on a nitride, are crowded as its other fragments are. No other solid has a surface of its own, so the model can miss the growth of an oxide that ends a real window. The cycles ended sooner only where they repeated exactly, or were very slow to integrate. Any others are marked as still changing if their deposit varied by over 5% plus 0.005 atoms a nm² in the last 30, unless they swing. A swing's mean can depend on the time steps. The metal and each calculated compound of the film's two elements can grow, with no barrier to nucleation or to mixing, though a bare metal atom reaches a compound only through its pure solid, and one atomic layer of the earlier film can react in each cycle, or in the whole of a reactant's run by itself. Many windows rest on that depth. Bare foreign adatoms that are under 1e-20 a site name no solid, unless the face also holds islands of them, or bare carbon chains.", "crowding": "A fragment's binding weakens as in DFT's layers of it, or of one with the same two or more atoms other than H, and steeply beyond the densest, which a small cell can make too sharp for a large ligand. Any other, and NH3, is raised by the layer's spreading pressure times its van der Waals footprint, and if it's volatile by at most its binding. Any attraction in DFT's layers is left out, unless single atoms gather into islands. A gas with a calculated vapour pressure counts as volatile above 1e-4 Pa, a sharp switch that can itself start or stop the growth. Only this cycle's own layers lend their curves, so another cycle on this face may crowd the same fragment differently. A molecule that may lie on top of the layer takes almost no room, so one that evaporates slowly can pile up past a layer. A metal complex's saddle is raised as its reactants are, and any other by the mean of its two sides. There are no hydrogen bonds between unlike species, so NH3 and H2O are hindered too much. In 5678 of our rev-vdW-DF2 calculations of a fragment or a saddle in a layer of another, made after this rule was chosen, the mean rise was 0.52 eV, and 0.80 eV by this rule, whose mean error was 0.50 eV (77% of the rises' mean size). 40% of those layers were of O, CO, Cl or F, and 75% on pure metals. A full layer can jam, since a step's products need their whole size in it, which can give a false lack of growth. Growth can be very sensitive to those sizes: making one residue 7% smaller cut one cycle's a hundredfold, and giving fragments that differ only in H their own sizes, in place of one, moved some onsets by over 200 K, in several functionals alike. The model also assumes that H crowds only H, that bare metal atoms crowd only each other, that a co-reactant's own O, N, halogen, Si, B, Al or Zn species crowd only each other (but for O beside a halide or oxide precursor), and that all the rest crowd each other. In DFT's layers those groups do crowd each other. The assumption stands in for a real layer's defects and for reactions on top of it, so the groups' amounts can add up to more than a real face holds. One further run has a single group. Where a layer was calculated in two cells, and its lone fragment binds more strongly in the wider one than in the narrower, that gain is left out, as is any smaller repulsion."}, "checks_against_measurements": ["This model missed our pass mark against published processes (70% of each outcome right, and temperatures within 50 K, better than guessing their median and 75% in order). So did an earlier version, whose cases guided its changes. It ran at its own doses, on flat faces, and is fitted to no case, but wasn't built blind to any. Growth counted, self-limited or not, at any temperature that the paper tried, unless one foreign solid stayed favoured. The figures are rev-vdW-DF2's. Its new cases are too few for a pass. Of 6 processes that grew the metal, it grew it in 3, but all of those are just old cases with one more dose. In 6 that grew an oxide or a nitride, it grew no metal, but nothing else either. For 7 precursors, its temperatures of decomposition were a mean 219 K from the published ones (42% of the absolute temperature; +162 K with its sign), or 120 K (23%; +40 K) if their carbon can become graphite, against 85 K for guessing their median. Many of the published ones are only upper bounds, and one is disputed. On the old cases, which are no test of the changes, it grew the metal in 19 of the 24 that did (RPBE in 4, and rev-vdW-DF2 in 2 if every adsorbate crowds every other), and wrongly in 3 of the 11 that didn't. It was off by 78 K (16%; +58 K) in 18 lowest reported temperatures of growth, against 47 K for guessing, and by 267 K (50%; +255 K) in 8 of decomposition, or 126 K (24%; +37 K) with graphite, against 86 K. Temperatures outside 50 to 650 °C count as those ends, and without graphite 9 of the 15 precursors didn't decompose below 650 °C. Most of the processes that grew the metal burn the ligands of Ru, Rh or Ir, and none confirms the model's growth from a chloride, or of a silicide or an aluminide.", "Against the tabulated enthalpies of 26 whole reactions of 12 precursors (halides, carbonyls and RuO₄), for each molecule of precursor, the mean absolute error was 1.57 eV (47% of the mean size) in rev-vdW-DF2, 1.59 (47%) in r²SCAN+rVV10, 1.94 (57%) in optB88-vdW and 1.76 (52%) in RPBE. Every one was too far uphill in every method, so the methods' spread doesn't show this error. VASP repeated three of them in all but RPBE, and was a further 0.05 to 0.36 eV uphill (2% to 13% of the error). In rev-vdW-DF2, 93 differences between them of over 0.3 eV (5.1 on average) were 15% off, and 95% had the right sign. So rev-vdW-DF2 missed our pass mark (0.5 eV and 15%). For 3 that burn two precursors' ligands, the mean absolute error was 5.53 eV (8.9% of the mean size) in rev-vdW-DF2, 4.46 (7.1%) in r²SCAN+rVV10, 5.67 (9.1%) in optB88-vdW and 4.88 (7.8%) in RPBE. So rev-vdW-DF2 missed our pass mark (the same).", "Against 15 barriers of small molecules on Ru, Rh, Ir and NiAl, derived from measurements (three are those of functionals that match molecular beams, one of them RPBE), the mean absolute error was 0.41 eV (46% of the mean size) in rev-vdW-DF2, 0.50 (55%) in r²SCAN+rVV10, 0.35 (39%) in optB88-vdW and 0.16 (18%) in RPBE. On average rev-vdW-DF2 put the 7 from the gas 0.56 eV (77%) too low, the 5 splittings on the surface 0.29 eV (31%) too low and the 3 recombinations 0.28 eV (22%) too high. In rev-vdW-DF2, 29 differences between them of over 0.2 eV (0.87 on average) were 58% off, and 86% had the right sign. So rev-vdW-DF2 missed our pass mark (0.2 eV and 25%, with differences under 50% off and 85% right in sign). RPBE met it. Trends between faces are barely tested. No measured case had a halogen, a precursor or a large ligand, or was on Mo or a silicide.", "Against 9 binding energies of H, O and small molecules on Ru, Rh and Ir, derived from measurements, the mean absolute error was 0.33 eV (29% of the mean size) in rev-vdW-DF2, 0.49 (43%) in r²SCAN+rVV10, 0.33 (29%) in optB88-vdW and 0.29 (25%) in RPBE. In rev-vdW-DF2, all of them were too strong. RPBE's error is mostly that of NH₃ and two alkanes, which it binds too weakly or not at all. In rev-vdW-DF2, 7 differences between them of over 0.2 eV (0.61 on average) were 25% off, and 100% had the right sign. So rev-vdW-DF2 missed our pass mark (0.2 eV and 25%, with differences under 50% off and 85% right in sign). Trends between faces are barely tested. No measured case had a halogen, a precursor or a large ligand, or was on Mo or a compound."], "this_network": {"fragments": 76, "steps": {"with a saddle": 104, "with no saddle on their lowest proposed path": 4, "with an estimated top": 4}, "layers": 14}, "how_steps_are_given": "Each functional's list is the reaction energy and the barrier (electronic, in eV), and log10 of the rate constant per second at 200, 300 and 400 °C. All are for the bare face, and count from reactants that lie apart, so crowding changes them. A rate is the constant times each reactant's coverage, and a landing's is for one site at its dose's pressure. The bonds and the prefactor are rev-vdW-DF2's, and the prefactor goes with the electronic barrier at 300 °C. The lists of fastest steps rank only scissions, chosen transfers and desorption, and not additions or most other reverse steps, which may be faster.", "cycle": {"simulation": "rev-vdW-DF2's at 400 °C", "outcome": "the cycles deposit an excess of the co-reactant's metal, off the film's composition, with solid Al2O3 favoured; the co-reactant by itself, from the clean face, goes on depositing its own metal", "its last cycle's balance for each Ru atom, to two figures, without traces but with side reactions, which an endless supply of gas can make huge": "Ru(acac)2(CO)2(g) + 130000 Al(C2H5)3(g) → 0.11 Ru4Al13(s) + 0.57 RuAl6(s) + 130000 Al(s) + 0.2 Al(C2H5)2(acac)(g) + 0.35 CH3CCC(CH3)O(g) + 0.32 CH2CCHCCH(g) + 0.38 CH3CHO(g) + 1.1 CH3CCH(g) + 390000 C2H4(g) + 2700 C2H6(g) + 0.72 C2H2(g) + 2 CO(g) + 190000 H2(g) + 2.9 H2O(g)", "route": "One closed route along that cycle's net flows, for one unit of RuAl6. Others run beside it, so its net reaction needn't be the balance.", "net": {"reaction": "Ru(acac)2(CO)2(g) + 6 Al(C2H5)3(g) → RuAl6(s) + 2 CH3CCC(CH3)O(g) + 11 C2H4(g) + 7 C2H6(g) + 2 CO(g) + H2(g) + 2 H2O(g)", "electronic energy, and free energy at 200, 300 and 400 °C with each gas at 1 bar, in eV": {"rev-vdW-DF2": [8.25, -4.55, -6.99, -9.38], "r²SCAN+rVV10": [9.28, -3.52, -5.96, -8.36], "optB88-vdW": [9.09, -3.71, -6.15, -8.54], "RPBE": [5.22, -7.58, -10.02, -12.42]}, "agreement": "The functionals agree on the sign at 300 °C, where they differ by up to 4.06 eV, or 56% of its mean size.", "by_other_methods": {"about": "Enthalpy at 298 K, partly from measurement. The gases and the solid's free atoms are in each method, in Gaussians, with rev-vdW-DF2's vibrations. The atoms condense by their elements' measured enthalpies of sublimation (CRC Handbook, 2000), and a compound forms from its elements in rev-vdW-DF2. It has no spin–orbit coupling, whose lowering of a heavy atom would put deposition further downhill. No rate or simulation uses it. Against the tabulated enthalpies of 12 reductions of gaseous halides and oxides by H₂, the mean absolute error was 0.46 eV (20% of the mean size) in ωB97M-V, 0.55 (23%) in ωB97M(2) and 0.35 (15%) in CCSD(T). So ωB97M-V missed our pass mark (0.5 eV and 15%). On the 26 reactions by which the slabs' methods were checked, the mean absolute error was 0.72 eV (21% of the mean size) in ωB97M-V, 0.85 (25%) in ωB97M(2) and 0.32 (9.4%) in CCSD(T). On the 3 that burn ligands, the mean absolute error was 1.68 eV (2.7% of the mean size) in ωB97M-V, 1.68 (2.7%) in ωB97M(2) and 0.32 (2.1%) in CCSD(T) (on the 1 that gave a value). No scored case had Rh or Ir.", "enthalpy_at_25_°C_eV": {"CCSD(T)": 6.05, "ωB97M-V": 7.15, "ωB97M(2)": 7.44}}}, "doses": [{"dose": "Ru(acac)2(CO)2", "sum": "Ru(acac)2(CO)2(g) → Ru(CO)2* + 2 CH3CCC(CH3)O(g) + H2(g) + 2 O*", "steps": [{"step": "Ru(acac)2(CO)2(g) → Ru(acac)2(CO)2*", "rev-vdW-DF2": [-4.51, 0.0, 3.6, 3.6, 3.6], "r²SCAN+rVV10": [-4.46, 0.0, 3.6, 3.6, 3.6], "optB88-vdW": [-4.86, 0.0, 3.6, 3.6, 3.6], "RPBE": [-2.2, 0.0, 3.6, 3.6, 3.6]}, {"step": "Ru(acac)2(CO)2* → Ru(acac)(CO)2* + acac*", "note": "In DFT further bonds parted beyond its top.", "rev-vdW-DF2": [-1.61, 0.81, 4.2, 5.6, 6.7], "r²SCAN+rVV10": [-1.42, 0.92, 3.0, 4.7, 5.9], "optB88-vdW": [-1.5, 0.78, 4.5, 5.9, 6.9], "RPBE": [-1.65, 0.81, 4.1, 5.6, 6.7], "bonds_at_the_saddle": "Ru–C 3.40 Å", "log10_prefactor": 12.8}, {"step": "Ru(acac)(CO)2* → Ru(CO)2* + acac*", "rev-vdW-DF2": [-0.17, 0.27, 10.9, 11.5, 11.8], "r²SCAN+rVV10": [0.15, 0.44, 9.2, 10.0, 10.5], "optB88-vdW": [-0.24, 0.24, 11.3, 11.7, 12.1], "RPBE": [-0.36, 0.02, 13.0, 13.1, 13.1], "bonds_at_the_saddle": "Ru–O 3.37 Å", "log10_prefactor": 13.8}, {"step": "acac* → CH3C(O)CC(CH3)O* + H*", "times": "2", "rev-vdW-DF2": [-0.01, 0.95, 5.5, 7.1, 8.2], "r²SCAN+rVV10": [0.02, 0.82, 6.9, 8.2, 9.2], "optB88-vdW": [-0.07, 1.06, 4.3, 6.1, 7.4], "RPBE": [-0.3, 0.83, 6.8, 8.2, 9.1], "bonds_at_the_saddle": "C–H 1.41 Å", "log10_prefactor": 15.4}, {"step": "CH3C(O)CC(CH3)O* → CH3CCC(CH3)O* + O*", "times": "2", "rev-vdW-DF2": [0.4, 1.08, 1.5, 3.4, 4.8], "r²SCAN+rVV10": [0.63, 1.21, 0.1, 2.3, 3.8], "optB88-vdW": [0.28, 1.02, 2.2, 4.0, 5.2], "RPBE": [0.49, 1.41, -2.0, 0.5, 2.3], "bonds_at_the_saddle": "C–O 1.98 Å", "log10_prefactor": 13.0}, {"step": "CH3CCC(CH3)O* → CH3CCC(CH3)O(g)", "times": "2", "rev-vdW-DF2": [2.94, 2.94, -11.6, -6.2, -2.5], "r²SCAN+rVV10": [2.92, 2.92, -11.3, -6.0, -2.3], "optB88-vdW": [3.07, 3.07, -12.9, -7.3, -3.4], "RPBE": [1.91, 1.91, -0.6, 2.9, 5.2], "log10_prefactor": 19.6}, {"step": "2 H* → H2*", "rev-vdW-DF2": [0.34, 1.19, 0.7, 2.8, 4.3], "r²SCAN+rVV10": [0.15, 1.0, 2.8, 4.5, 5.8], "optB88-vdW": [0.44, 1.35, -1.0, 1.4, 3.2], "RPBE": [0.33, 1.31, -0.6, 1.8, 3.5], "bonds_at_the_saddle": "H–H 1.11 Å", "log10_prefactor": 13.3}, {"step": "H2* → H2(g)", "rev-vdW-DF2": [0.05, 0.05, 11.7, 11.7, 11.6], "r²SCAN+rVV10": [0.04, 0.04, 11.8, 11.7, 11.6], "optB88-vdW": [0.06, 0.06, 11.6, 11.6, 11.5], "RPBE": [-0.01, 0.0, 12.3, 12.1, 12.0], "log10_prefactor": 12.1}]}, {"dose": "Al(C2H5)3", "sum": "6 Al(C2H5)3(g) + Ru(CO)2* + 2 O* → RuAl6(s) + 11 C2H4(g) + 7 C2H6(g) + 2 CO(g) + 2 H2O(g)", "steps": [{"step": "Al(C2H5)3(g) → Al(C2H5)3*", "times": "6", "rev-vdW-DF2": [-1.69, 0.0, 4.9, 4.8, 4.8], "r²SCAN+rVV10": [-1.89, 0.0, 4.9, 4.8, 4.8], "optB88-vdW": [-1.69, 0.0, 4.9, 4.8, 4.8], "RPBE": [-0.3, 0.0, 1.1, 0.7, 0.5]}, {"step": "Al(C2H5)3* → Al(C2H5)2* + C2H5*", "times": "6", "rev-vdW-DF2": [0.29, 0.79, 5.4, 6.8, 7.8], "r²SCAN+rVV10": [0.48, 0.95, 3.7, 5.4, 6.6], "optB88-vdW": [0.25, 0.74, 5.9, 7.2, 8.2], "RPBE": [0.01, 0.7, 6.3, 7.6, 8.5], "bonds_at_the_saddle": "Al–C 3.75 Å", "log10_prefactor": 13.7}, {"step": "Al(C2H5)2* → Al(C2H5)* + C2H5*", "times": "6", "rev-vdW-DF2": [0.24, 0.5, 7.5, 8.4, 9.0], "r²SCAN+rVV10": [0.53, 0.82, 4.1, 5.6, 6.6], "optB88-vdW": [0.23, 0.45, 8.0, 8.8, 9.4], "RPBE": [0.19, 0.63, 6.2, 7.3, 8.1], "bonds_at_the_saddle": "Al–C 3.59 Å", "log10_prefactor": 12.8}, {"step": "Ru(CO)2* → Ru(CO)* + CO*", "rev-vdW-DF2": [1.45, 2.0, -8.7, -5.1, -2.5], "r²SCAN+rVV10": [1.65, 2.22, -11.1, -7.0, -4.2], "optB88-vdW": [1.36, 1.98, -8.6, -5.0, -2.4], "RPBE": [1.35, 2.21, -11.0, -7.0, -4.1], "bonds_at_the_saddle": "Ru–C 3.40 Å", "log10_prefactor": 12.5}, {"step": "Al(C2H5)* → Al* + C2H5*", "times": "6", "rev-vdW-DF2": [-0.23, 0.14, 10.9, 11.1, 11.3], "r²SCAN+rVV10": [-0.06, 0.36, 8.5, 9.2, 9.6], "optB88-vdW": [-0.3, 0.06, 11.7, 11.8, 11.9], "RPBE": [-0.33, 0.2, 10.3, 10.6, 10.9], "bonds_at_the_saddle": "Al–C 3.08 Å", "log10_prefactor": 12.3}, {"step": "C2H5* → C2H4* + H*", "times": "11", "rev-vdW-DF2": [0.47, 1.22, 1.1, 3.2, 4.7], "r²SCAN+rVV10": [0.74, 1.33, 0.0, 2.3, 3.9], "optB88-vdW": [0.39, 1.21, 1.3, 3.4, 4.9], "RPBE": [0.5, 1.26, 0.7, 2.9, 4.4], "bonds_at_the_saddle": "C–H 2.02 Å", "log10_prefactor": 14.0}, {"step": "C2H5* + H* → C2H6*", "times": "7", "rev-vdW-DF2": [-0.05, 1.35, -1.5, 1.0, 2.8], "r²SCAN+rVV10": [-0.27, 1.17, 0.5, 2.7, 4.2], "optB88-vdW": [0.04, 1.53, -3.3, -0.5, 1.5], "RPBE": [-0.2, 1.51, -3.1, -0.3, 1.6], "bonds_at_the_saddle": "C–H 1.53 Å", "log10_prefactor": 12.9}, {"step": "C2H4* → C2H4(g)", "times": "11", "rev-vdW-DF2": [0.94, 0.94, 6.8, 8.5, 9.7], "r²SCAN+rVV10": [0.81, 0.81, 8.2, 9.6, 10.6], "optB88-vdW": [1.02, 1.02, 6.0, 7.8, 9.1], "RPBE": [0.5, 0.5, 11.5, 12.4, 12.9], "log10_prefactor": 16.8}, {"step": "C2H6* → C2H6(g)", "times": "7", "rev-vdW-DF2": [0.2, 0.2, 11.9, 12.1, 12.2], "r²SCAN+rVV10": [0.21, 0.21, 11.8, 12.0, 12.1], "optB88-vdW": [0.25, 0.25, 11.4, 11.7, 11.8], "RPBE": [-0.08, 0.0, 13.0, 13.1, 13.1], "log10_prefactor": 13.9}, {"step": "Ru(CO)* → Ru* + CO*", "rev-vdW-DF2": [1.42, 1.91, -8.1, -4.6, -2.2], "r²SCAN+rVV10": [1.49, 1.99, -9.0, -5.4, -2.8], "optB88-vdW": [1.35, 1.91, -8.1, -4.6, -2.2], "RPBE": [1.37, 2.17, -10.9, -7.0, -4.2], "bonds_at_the_saddle": "Ru–C 3.42 Å", "log10_prefactor": 12.2}, {"step": "CO* → CO(g)", "times": "2", "rev-vdW-DF2": [0.86, 0.86, 6.8, 8.2, 9.2], "r²SCAN+rVV10": [0.86, 0.86, 6.7, 8.2, 9.1], "optB88-vdW": [0.88, 0.88, 6.6, 8.0, 9.0], "RPBE": [0.59, 0.59, 9.6, 10.5, 11.1], "log10_prefactor": 15.7}, {"step": "H* + O* → OH*", "times": "2", "rev-vdW-DF2": [-0.07, 0.89, 3.7, 5.3, 6.4], "r²SCAN+rVV10": [-0.29, 0.73, 5.3, 6.6, 7.5], "optB88-vdW": [0.07, 1.06, 1.8, 3.7, 5.1], "RPBE": [-0.08, 0.95, 2.9, 4.7, 5.9], "bonds_at_the_saddle": "O–H 1.38 Å", "log10_prefactor": 13.0}, {"step": "OH* + H* → H2O*", "times": "2", "rev-vdW-DF2": [0.96, 1.34, -0.8, 1.7, 3.4], "r²SCAN+rVV10": [0.75, 1.18, 0.9, 3.1, 4.6], "optB88-vdW": [1.12, 1.5, -2.6, 0.2, 2.1], "RPBE": [0.93, 1.39, -1.4, 1.2, 3.0], "bonds_at_the_saddle": "O–H 1.27 Å", "log10_prefactor": 13.4}, {"step": "H2O* → H2O(g)", "times": "2", "rev-vdW-DF2": [0.6, 0.6, 9.6, 10.5, 11.1], "r²SCAN+rVV10": [0.69, 0.69, 8.6, 9.7, 10.4], "optB88-vdW": [0.6, 0.6, 9.6, 10.5, 11.1], "RPBE": [0.29, 0.29, 12.9, 13.1, 13.1], "log10_prefactor": 15.8}, {"step": "Ru* → Ru(s)", "reaction_energy_eV": {"rev-vdW-DF2": -1.54, "r²SCAN+rVV10": -1.83, "optB88-vdW": -1.37, "RPBE": -1.11}}, {"step": "4/13 Ru(s) + Al* → 1/13 Ru4Al13(s)", "times": "13/4", "reaction_energy_eV": {"rev-vdW-DF2": -1.43, "r²SCAN+rVV10": -1.78, "optB88-vdW": -1.38, "RPBE": -1.39}}, {"step": "1/11 Ru4Al13(s) + Al* → 4/11 RuAl6(s)", "times": "11/4", "reaction_energy_eV": {"rev-vdW-DF2": -0.8, "r²SCAN+rVV10": -1.06, "optB88-vdW": -0.71, "RPBE": -0.76}}]}]}, "competing_reactions": {"fastest_steps_of_each_reactant_and_ligand": {"Ru(acac)2(CO)2*": [{"step": "Ru(acac)2(CO)2* → Ru(acac)(CO)2* + acac*", "values": "as above"}, {"step": "Ru(acac)2(CO)2* → Ru(acac)2(CO)* + CO*", "rev-vdW-DF2": [-0.55, 0.93, 3.3, 5.0, 6.2], "r²SCAN+rVV10": [-0.54, 0.96, 3.0, 4.7, 6.0], "optB88-vdW": [-0.55, 0.9, 3.6, 5.2, 6.4], "RPBE": [-0.57, 1.18, 0.6, 2.8, 4.3], "bonds_at_the_saddle": "Ru–C 2.87 Å", "log10_prefactor": 13.1}, {"step": "Ru(acac)2(CO)2* → Ru(CH3C(O)CC(CH3)O)(acac)(CO)2* + H*", "rev-vdW-DF2": [-0.32, 1.28, -0.2, 1.9, 3.4], "r²SCAN+rVV10": [-0.21, 1.38, -1.2, 1.1, 2.7], "optB88-vdW": [-0.29, 1.5, -2.5, 0.0, 1.8], "RPBE": [-0.55, 1.65, -4.1, -1.3, 0.7], "bonds_at_the_saddle": "C–H 1.55 Å", "log10_prefactor": 13.2}, {"step": "Ru(acac)2(CO)2* → Ru(acac)2(CO)2(g)", "rev-vdW-DF2": [4.51, 4.51, -27.6, -19.2, -13.3], "r²SCAN+rVV10": [4.46, 4.46, -27.0, -18.7, -12.9], "optB88-vdW": [4.86, 4.86, -31.3, -22.3, -15.9], "RPBE": [2.2, 2.2, -3.0, 1.1, 4.0], "log10_prefactor": 20.5}], "Al(C2H5)3*": [{"step": "Al(C2H5)3* → Al(C2H5)2* + C2H5*", "values": "as above"}, {"step": "Al(C2H5)3* → Al(C2H5)3(g)", "rev-vdW-DF2": [1.69, 1.69, 2.0, 5.0, 7.1], "r²SCAN+rVV10": [1.89, 1.89, -0.1, 3.2, 5.6], "optB88-vdW": [1.69, 1.69, 2.0, 5.0, 7.1], "RPBE": [0.3, 0.3, 13.0, 13.1, 13.1], "log10_prefactor": 19.9}], "acac*": [{"step": "acac* → CH3C(CH)O* + CH3CO*", "rev-vdW-DF2": [0.44, 0.46, 8.3, 9.1, 9.7], "r²SCAN+rVV10": [0.48, 0.48, 8.4, 9.2, 9.8], "optB88-vdW": [0.36, 0.41, 8.8, 9.6, 10.1], "RPBE": [0.0, 0.36, 9.4, 10.0, 10.5], "bonds_at_the_saddle": "C–C 2.15 Å", "log10_prefactor": 13.2}, {"step": "acac* → CH3CCHC(CH3)O* + O*", "rev-vdW-DF2": [-0.13, 0.65, 6.7, 7.9, 8.7], "r²SCAN+rVV10": [0.04, 0.67, 6.5, 7.7, 8.6], "optB88-vdW": [-0.24, 0.58, 7.5, 8.5, 9.3], "RPBE": [-0.19, 0.64, 6.8, 8.0, 8.8], "bonds_at_the_saddle": "C–O 1.93 Å", "log10_prefactor": 13.7}, {"step": "acac* → CH3C(O)CC(CH3)O* + H*", "values": "as above"}], "CO*": [{"step": "CO* → CO(g)", "values": "as above"}, {"step": "CO* → C* + O*", "rev-vdW-DF2": [-0.47, 0.68, 4.5, 5.7, 6.5], "r²SCAN+rVV10": [-0.29, 0.87, 2.5, 4.0, 5.1], "optB88-vdW": [-0.59, 0.61, 5.3, 6.3, 7.0], "RPBE": [-0.27, 1.0, 1.1, 2.9, 4.1], "bonds_at_the_saddle": "C–O 2.13 Å", "log10_prefactor": 11.7}], "C2H5*": [{"step": "C2H5* → C2H4* + H*", "values": "as above"}, {"step": "C2H5* → CH3CH* + H*", "rev-vdW-DF2": [0.83, 1.86, -5.5, -2.3, 0.0], "r²SCAN+rVV10": [1.1, 1.93, -6.2, -2.9, -0.5], "optB88-vdW": [0.76, 1.96, -6.5, -3.2, -0.8], "RPBE": [0.85, 2.0, -6.9, -3.4, -1.0], "bonds_at_the_saddle": "C–H 1.53 Å", "log10_prefactor": 14.1}, {"step": "C2H5* → CH2* + CH3*", "rev-vdW-DF2": [0.43, 2.32, -10.3, -6.1, -3.2], "r²SCAN+rVV10": [0.6, 2.43, -11.5, -7.1, -4.0], "optB88-vdW": [0.34, 2.29, -10.0, -5.8, -2.9], "RPBE": [0.4, 2.38, -11.0, -6.7, -3.6], "bonds_at_the_saddle": "C–C 2.31 Å", "log10_prefactor": 14.3}]}, "the_precursor_alone": {"about": "One dose and purge of the precursor on the clean face at 400 °C, in rev-vdW-DF2's simulation.", "gases_given_off_less_taken_up_per_nm2": {"Ru(acac)2(CO)2(g)": -2.7, "CH3CHCHC(CH3)O(g)": 1.8, "CH3CCH(g)": 1.8, "CH3CHO(g)": 1.1, "CH3CCC(CH3)O(g)": 1.1, "CH2CCHCCH(g)": 0.7, "CO(g)": 0.69}, "left_on_each_nm2": {"O*": 6.8, "Ru(CO)2*": 2.0, "Ru(CO)*": 0.65, "C2*": 0.15}, "one_of_its_routes": "Ru(acac)2(CO)2(g) → Ru(CO)2* + CH3CHCHC(CH3)O(g) + CH3CCC(CH3)O(g) + 2 O*", "steps": [{"step": "Ru(acac)2(CO)2(g) → Ru(acac)2(CO)2*", "values": "as above"}, {"step": "Ru(acac)2(CO)2* → Ru(acac)(CO)2* + acac*", "values": "as above"}, {"step": "Ru(acac)(CO)2* → Ru(CO)2* + acac*", "values": "as above"}, {"step": "acac* → CH3C(O)CC(CH3)O* + H*", "values": "as above"}, {"step": "acac* → CH3CCHC(CH3)O* + O*", "values": "as above"}, {"step": "CH3C(O)CC(CH3)O* → CH3CCC(CH3)O* + O*", "values": "as above"}, {"step": "CH3CCHC(CH3)O* + H* → CH3CHCHC(CH3)O*", "rev-vdW-DF2": [-0.92, 0.45, 8.6, 9.5, 10.1], "r²SCAN+rVV10": [-1.19, 0.26, 10.6, 11.1, 11.5], "optB88-vdW": [-0.85, 0.48, 8.2, 9.2, 9.8], "RPBE": [-0.91, 0.32, 10.0, 10.6, 11.0], "bonds_at_the_saddle": "C–H 1.83 Å", "log10_prefactor": 13.4}, {"step": "CH3CHCHC(CH3)O* → CH3CHCHC(CH3)O(g)", "rev-vdW-DF2": [2.71, 2.71, -9.4, -4.5, -1.0], "r²SCAN+rVV10": [2.69, 2.69, -9.2, -4.3, -0.9], "optB88-vdW": [2.83, 2.83, -10.6, -5.5, -1.9], "RPBE": [1.6, 1.6, 2.4, 5.3, 7.3], "log10_prefactor": 19.4}, {"step": "CH3CCC(CH3)O* → CH3CCC(CH3)O(g)", "values": "as above"}]}, "by_thermodynamics": {"about": "Each reactant's most favourable overall reaction by itself or with the film, whatever its rate, among the calculated solids and this network's gases, by rev-vdW-DF2's free energy at 300 °C.", "Ru(acac)2(CO)2": {"reaction": "4 RuAl(s) + Ru(acac)2(CO)2(g) → 2 Al2O3(s) + 5 Ru(s) + 17/2 C(s) + 7/2 CH4(g)", "electronic energy, and free energy at 200, 300 and 400 °C with each gas at 1 bar, in eV": {"rev-vdW-DF2": [-18.55, -19.09, -19.15, -19.19], "r²SCAN+rVV10": [-19.54, -20.08, -20.14, -20.18], "optB88-vdW": [-19.44, -19.98, -20.04, -20.08], "RPBE": [-13.99, -14.53, -14.59, -14.63]}, "agreement": "The functionals agree on the sign at 300 °C, where they differ by up to 5.55 eV, or 30% of its mean size."}, "Al(C2H5)3": {"reaction": "2 RuAl(s) + Al(C2H5)3(g) → Ru2Al3(s) + 9/4 C(s) + 15/4 CH4(g)", "electronic energy, and free energy at 200, 300 and 400 °C with each gas at 1 bar, in eV": {"rev-vdW-DF2": [-3.03, -4.48, -4.75, -5.01], "r²SCAN+rVV10": [-3.25, -4.7, -4.97, -5.23], "optB88-vdW": [-2.88, -4.33, -4.6, -4.86], "RPBE": [-2.92, -4.37, -4.64, -4.9]}, "agreement": "The functionals agree on the sign at 300 °C, where they differ by up to 0.37 eV, or 8% of its mean size."}}, "decomposition_in_the_gas": {"method": "Single points in Gaussian bases in our DFT code, on PBE0-D3(BJ) structures, for the single steps that a search with the learned potential OrbMol-v2 found likeliest. Saddles have transition-state theory's rates, and bonds that break without one a ceiling, from rejoining at every collision. The rates are for 10 Pa of the vapour in 100 Pa of N2, and are forward ones alone, so less is lost where the products rejoin. Surfaces, chains and routes of several steps aren't counted, and can be far faster. Against 5 measured rates of silanes' and aluminium alkyls' eliminations at high pressure, the rates were off by a mean factor of 18.1 in ωB97M-V, 19.8 in PBE0-D3(BJ) and 86.0 in r²SCAN-D4. As free-energy barriers, in ωB97M-V, 8 differences between them of over 0.2 eV (0.68 on average) were 29% off, and 100% had the right sign. So ωB97M-V missed our pass mark (tenfold, with differences under 50% off and 85% right in sign). No transition metal's rate was checked, nor the slowing at low pressure. These rates aren't in the simulation.", "Ru(acac)2(CO)2": {"fastest_at_400_°C": "Ru(acac)2(CO)2 → Ru(acac)2(CO) + CO", "log10 of a ceiling on the calculated channels' forward rate per second at 200, 300 and 400 °C": {"ωB97M-V": [0.8, 3.8, 5.8], "PBE0-D3(BJ)": [-1.2, 2.2, 4.5], "r²SCAN-D4": [-3.8, 0.0, 2.6], "ωB97M(2)": [-1.1, 2.2, 4.6], "CCSD(T)": [-0.4, 2.8, 5.1]}}, "Al(C2H5)3": {"fastest_at_400_°C": "Al(C2H5)3 → AlH(C2H5)2 + C2H4", "log10 of the calculated channels' forward rate per second at 200, 300 and 400 °C": {"ωB97M-V": [-1.5, 1.0, 2.8], "PBE0-D3(BJ)": [-0.8, 1.6, 3.3], "r²SCAN-D4": [0.5, 2.6, 4.2], "ωB97M(2)": [-2.0, 0.6, 2.4], "CCSD(T)": [-1.8, 0.8, 2.6]}}}}, "simulated_growth": {"about": "Simulated every 25 °C. Growth is the metal's atoms a nm² in the last cycle, and counts from 0.15. It's unlimited, as in chemical vapour deposition, if it's over 30 or if a dose of the precursor by itself still deposits over a quarter as much after 200 to 1,900 s of it, on the shared steps, which lack any traps or routes that this cycle's add. That deposit may then still be changing, by tenfold or more. What one reactant deposits otherwise is named at about that share, and etching is a net loss of the metal. Such rates assume an endless supply of gas. Self-limited growth needn't be saturated, since the cycle may clear the residues that stop a reactant by itself. A window is where growth is self-limited, the metal's share of the deposit is within 9 at.% of the film's, the precursor doesn't go on depositing with its residues, and no foreign solid is named. One is named only if it's favoured at the end of every dose (in unlimited growth, of the precursor's), among the elements and the incomplete set of compounds, nearly all binary, that were calculated. The face also has to hold over one atom a nm² of each of its foreign elements, even if only in whole ligands, so a solid may be favoured within a window too. Of several, the one that gains most for each of its atoms is named, though another may be more stable. All four functionals put every checked deposition from a halide, a carbonyl or RuO4 too far uphill, by about half of its enthalpy's mean size, so a lack of growth, or etching, may be false even where they agree.", "doubt": "As the precursor lands, a ligand already lets go of much of its hold on the metal, so its binding includes that, and its first barriers aren't those of the whole molecule. Whether a search finds such a form is partly chance, and can make similar precursors' binding differ by over 2 eV. The precursor's carbon has no sink in the model's main runs, so any that stays shuts the face, and limits the growth by assumption. A lack of deposition by the precursor alone, or a window's upper end, is therefore no sign that it's stable. In the other limit, if its carbon can also become graphite with no barrier, which may be too easy, the precursor alone still stops up to 650 °C in rev-vdW-DF2. Other residues, or fragments that don't reach bare C, can still shut the face, so that is no sign of stability either.", "rev-vdW-DF2": {"outcomes": {"50 to 100 °C": "no growth of RuAl, with solid C favoured", "125 °C": "no growth of RuAl, with solid C favoured; the co-reactant by itself, from the clean face, goes on depositing its own metal", "150 to 325 °C": "no growth of RuAl, with solid Al2O3 favoured; the co-reactant by itself, from the clean face, goes on depositing its own metal", "350 to 375 °C": "the cycles deposit an excess of the co-reactant's metal, with solid Al2O3 favoured; the co-reactant by itself, from the clean face, goes on depositing its own metal", "400 to 475 °C": "the cycles deposit an excess of the co-reactant's metal, off the film's composition, with solid Al2O3 favoured; the co-reactant by itself, from the clean face, goes on depositing its own metal", "500 to 525 °C": "the cycles deposit an excess of the co-reactant's metal, off the film's composition; the co-reactant by itself, from the clean face, goes on depositing its own metal", "550 to 650 °C": "the cycles deposit an excess of the co-reactant's metal, off the film's composition; a dose converts or removes nearly all of the main solid within reach, so the amounts may depend on that assumed depth; the co-reactant by itself, from the clean face, goes on depositing its own metal"}, "°C": [100, 150, 200, 250, 300, 350, 400], "Ru in a cycle": [0, 0, 0, 0, 0, 0.011, 0.2], "Al in a cycle": [0, 0, 0, 0, 0.025, 16, 27000], "Ru from the precursor alone, with no sink for its carbon": [0, 0, 0, 0, 0, 0, 0.027], "Ru from the precursor alone, if its residues can form solids, and its carbon graphite, with no barrier": [0, 0, 0, 0, 0, 0, 0.027], "atoms from Al(C2H5)3 alone, in one dose after a long exposure of the clean face": [0.11, 6.7, 140, 2000, 17000, 110000, 520000], "C left in broken ligands by its first dose": [9.7, 8.9, 4.8, 2.3, 2.1, 1.0, 0.35], "at_325_°C_where_the_cycles_give_no_growth": {"left_on_each_nm2": {"Al*": 8.3, "O*": 5.8, "Ru(CO)2*": 2.3, "Ru(CO)*": 0.66}, "most_limiting_step": "The face is still slowly filling with O, of which the doses remove less than they bring."}}, "r²SCAN+rVV10": {"outcomes": {"50 to 125 °C": "no growth of RuAl, with solid C favoured", "150 to 200 °C": "no growth of RuAl, with solid C favoured; the co-reactant by itself, from the clean face, goes on depositing its own metal", "225 to 350 °C": "no growth of RuAl, with solid Al2O3 favoured; the co-reactant by itself, from the clean face, goes on depositing its own metal", "375 to 450 °C": "the cycles deposit an excess of the co-reactant's metal, with solid Al2O3 favoured; the co-reactant by itself, from the clean face, goes on depositing its own metal", "475 to 550 °C": "the cycles deposit an excess of the co-reactant's metal, off the film's composition, with solid Al2O3 favoured; the co-reactant by itself, from the clean face, goes on depositing its own metal", "575 °C": "the cycles deposit an excess of the co-reactant's metal, off the film's composition, with solid Al4C3 favoured; the co-reactant by itself, from the clean face, goes on depositing its own metal", "600 to 650 °C": "the cycles deposit an excess of the co-reactant's metal, off the film's composition; a dose converts or removes nearly all of the main solid within reach, so the amounts may depend on that assumed depth; the co-reactant by itself, from the clean face, goes on depositing its own metal"}, "°C": [100, 150, 200, 250, 300, 350, 400], "Ru in a cycle": [0, 0, 0, 0, 0, 0, 0.021], "Al in a cycle": [0, 0, 0, 0, 0, 0.23, 92], "Ru from the precursor alone, with no sink for its carbon": [0, 0, 0, 0, 0, 0, 0.014], "Ru from the precursor alone, if its residues can form solids, and its carbon graphite, with no barrier": [0, 0, 0, 0, 0, 0, 0.014], "atoms from Al(C2H5)3 alone, in one dose after a long exposure of the clean face": [0, 0.42, 12, 190, 2000, 15000, 86000], "still_changing_in_the_last_cycle": "375 to 425 °C", "C left in broken ligands by its first dose": [9.0, 7.3, 6.1, 5.8, 1.3, 0.51, 0.15], "at_350_°C_where_the_cycles_give_no_growth": {"left_on_each_nm2": {"Al*": 6.2, "Ru(CO)2*": 2.1, "Ru(CO)*": 2.0, "O*": 1.2}, "most_limiting_step": "None was confirmed. Making Ru(CO)* → Ru* + CO* ten times faster both ways raises the growth a few cycles later from 0.0043 to 0.041, the most of 1 tried that pile up no residue, but that gain fades. Over the last 20 of 200 more cycles the mean growth is 0.0034 with that haste, and 0.0033 without. No other step was followed so long."}}, "optB88-vdW": {"outcomes": {"50 to 100 °C": "no growth of RuAl, with solid C favoured", "125 °C": "no growth of RuAl, with solid C favoured; the co-reactant by itself, from the clean face, goes on depositing its own metal", "150 to 325 °C": "no growth of RuAl, with solid Al2O3 favoured; the co-reactant by itself, from the clean face, goes on depositing its own metal", "350 to 375 °C": "the cycles deposit an excess of the co-reactant's metal, with solid Al2O3 favoured; the co-reactant by itself, from the clean face, goes on depositing its own metal", "400 to 475 °C": "the cycles deposit an excess of the co-reactant's metal, off the film's composition, with solid Al2O3 favoured; the co-reactant by itself, from the clean face, goes on depositing its own metal", "500 to 525 °C": "the cycles deposit an excess of the co-reactant's metal, off the film's composition, with solid Al4C3 favoured; the co-reactant by itself, from the clean face, goes on depositing its own metal", "550 °C": "the cycles deposit an excess of the co-reactant's metal, off the film's composition, with solid Al4C3 favoured; a dose converts or removes nearly all of the main solid within reach, so the amounts may depend on that assumed depth; the co-reactant by itself, from the clean face, goes on depositing its own metal", "575 to 650 °C": "the cycles deposit an excess of the co-reactant's metal, off the film's composition; a dose converts or removes nearly all of the main solid within reach, so the amounts may depend on that assumed depth; the co-reactant by itself, from the clean face, goes on depositing its own metal"}, "°C": [100, 150, 200, 250, 300, 350, 400], "Ru in a cycle": [0, 0, 0, 0, 0, 0.0091, 0.2], "Al in a cycle": [0, 0, 0, 0, 0.0053, 2.4, 240], "Ru from the precursor alone, with no sink for its carbon": [0, 0, 0, 0, 0, 0, 0.027], "Ru from the precursor alone, if its residues can form solids, and its carbon graphite, with no barrier": [0, 0, 0, 0, 0, 0, 0.027], "atoms from Al(C2H5)3 alone, in one dose after a long exposure of the clean face": [0.043, 2.9, 68, 1000, 9800, 66000, 350000], "still_changing_in_the_last_cycle": "125 and 350 °C", "C left in broken ligands by its first dose": [9.6, 9.4, 7.5, 2.1, 0.04, 0.012, 0], "at_325_°C_where_the_cycles_give_no_growth": {"left_on_each_nm2": {"Al*": 7.8, "O*": 7.6, "Ru(CO)2*": 2.0, "Ru(CO)*": 0.65}, "most_limiting_step": "The face is still slowly filling with O, of which the doses remove less than they bring."}}, "RPBE": {"outcomes": {"50 to 175 °C": "no growth of RuAl, with solid C favoured", "200 to 650 °C": "no growth of RuAl, with solid Al2O3 favoured"}, "°C": [100, 150, 200, 250, 300, 350, 400], "Ru in a cycle": [0, 0, 0, 0, 0, 0, 0], "Al in a cycle": [0, 0, 0, 0, 0, 0, 0.0092], "Ru from the precursor alone, with no sink for its carbon": [0, 0, 0, 0, 0, 0, 0], "Ru from the precursor alone, if its residues can form solids, and its carbon graphite, with no barrier": [0, 0, 0, 0, 0, 0, 0], "still_changing_in_the_last_cycle": "475 to 500 and 625 °C", "C left in broken ligands by its first dose": [9.3, 9.2, 9.2, 8.7, 4.7, 0.44, 0.0089], "at_400_°C_where_the_cycles_give_no_growth": {"left_on_each_nm2": {"O*": 4.5, "Ru(CO)2*": 2.2, "Ru(CO)*": 0.34}, "most_limiting_step": "Ru(CO)* → Ru* + CO*, in the dose and purge of Al(C2H5)3. Its barrier on the bare face is 2.17 eV. Made ten times faster both ways, it raises the growth a few cycles later from 0.00053 to 0.0048, the most of 3 tried that pile up no residue. Over the last 20 of 200 more cycles the mean growth is 0.0037 with that haste, and 0.0012 without. It makes a bare adatom, which real growth may not need."}}, "rev-vdW-DF2, if every adsorbate crowds every other": {"50 to 100 °C": "no growth of RuAl, with solid C favoured", "125 °C": "no growth of RuAl, with solid C favoured; the co-reactant by itself, from the clean face, goes on depositing its own metal", "150 to 450 °C": "no growth of RuAl, with solid Al2O3 favoured; the co-reactant by itself, from the clean face, goes on depositing its own metal", "475 °C": "the cycles deposit an excess of the co-reactant's metal, off the film's composition, with solid Al2O3 favoured; the co-reactant by itself, from the clean face, goes on depositing its own metal", "500 to 525 °C": "the cycles deposit an excess of the co-reactant's metal, off the film's composition; the co-reactant by itself, from the clean face, goes on depositing its own metal", "550 to 650 °C": "no growth of RuAl, with solid Al2O3 favoured; the co-reactant by itself, from the clean face, goes on depositing its own metal"}}, "one_simulated_cycle": {"about": "Cycle 74 of rev-vdW-DF2's simulation at 400 °C, on each nm². Only the largest amounts are given.", "doses": [{"dose": "Ru(acac)2(CO)2", "gases_given_off_less_taken_up": {"CH3CCH(g)": 0.23, "Ru(acac)2(CO)2(g)": -0.2, "CO(g)": 0.17, "H2(g)": 0.15, "C2H2(g)": 0.13, "CH3CHO(g)": 0.077, "CH3CCC(CH3)O(g)": 0.072}, "left_after_its_purge": {"Al*": 8.5, "Ru(CO)2*": 2.5, "Ru(CO)*": 1.5, "O*": 0.58}, "change_in_solids": {"Al(s)": -0.31, "RuAl6(s)": 0.043}}, {"dose": "Al(C2H5)3", "gases_given_off_less_taken_up": {"C2H4(g)": 79000, "H2(g)": 39000, "Al(C2H5)3(g)": -27000, "C2H6(g)": 550, "H2O(g)": 0.59, "CO(g)": 0.23, "Al(C2H5)2(acac)(g)": 0.041}, "left_after_its_purge": {"Al*": 8.6, "Ru(CO)2*": 2.4, "Ru(CO)*": 1.5}, "change_in_solids": {"Al(s)": 27000, "RuAl6(s)": 0.073}}]}, "simulated_window_up_to_400_°C": {"rev-vdW-DF2": "none", "r²SCAN+rVV10": "none", "optB88-vdW": "none", "RPBE": "none", "agreement": "No functional has one.", "rev-vdW-DF2, if every adsorbate crowds every other": "none"}}